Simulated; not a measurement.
{"material": "rutile TiO₂ with 1 W for Ti and 2 N for O in 16 formula units, in the lowest arrangement found, stress-free", "wanted": "its energy against competing phases", "series": ["rutile TiO₂ with n times 1 W for Ti and 2 N for O, in the lowest arrangement found, stress-free: the share changes"], "method": "Plane-wave PAW DFT in VASP 6.6.1 (a patched build, r10), at 0 K and without spin, in a neutral periodic cell, Ti₁₅WO₃₀N₂. It has a cutoff of 600 eV, mostly the GW potentials, a correction for Pulay stress, and 8 k-points, moved a quarter of a step off Γ. The learned potential PET-MAD relaxed all 88 distinct arrangements of the added and missing atoms. It then searched for distortions from 222 shaken starts, and PBEsol relaxed its lowest 2 minima and went on from the lowest. The arrangements had two searches, of which the second and longer favoured symmetric ones, and replaced the first only if PBEsol put it 3 meV per formula unit lower. Each functional relaxed the atoms and the lattice itself, and went on downhill wherever a vibration at Γ was unstable, alone or with a strain, whose stiffness was taken from the learned potential. So only distortions with this cell's period were tried. Each other phase has its own search and relaxations, in a cell and on a k-mesh of its own. The α-PbO₂-type cell had no test of its vibrations in DFT. HSE06's energies are for the r²SCAN+rVV10 structures, as PBEsol's on a fine k-mesh plus the hybrid's change from it on a coarse one.", "definitions": "A formula unit is that of the undoped host, TiO₂, with its share of any added or missing atoms. Energies have no zero-point or thermal part, and no surfaces. A cell's framework is the bonds of the cations on Ti's sites, up to 1.3 times each one's mean length. The cell counts as its phase while it keeps most of the ideal framework's bonds, gains few others, and keeps roughly its shape, so it may be tilted, distorted, or rebuilt around a dopant. Coordinations are Hoppe's effective ones.", "known_errors": ["Against measurements, where the first method is judged by marks that were set beforehand.", "The enthalpy from undoped rutile to anatase, brookite and α-PbO₂-type TiO₂, in r²SCAN+rVV10, PBEsol, the LDA and HSE06: 3 changes are off by 169%, 287%, 240% and 305% of their mean size (mark 50%); the sign is right in 0, 0, 0 and 0 of 3 (mark 100%). That misses.", "Every method here puts undoped anatase, brookite and α-PbO₂-type TiO₂ below rutile, though all three are measured to lie above it.", "In four cases, finer k-meshes moved these energies by up to 1.5 meV per formula unit (6% of that difference), and HSE06's by up to 4 meV (1% of that one).", "A doped cell is one arrangement, and not an average over them. So the arrangement, and the cell's shape, can decide the sign of a change, and of a trend with the share.", "The learned potential slightly favours polar forms. Of the first 135 cells that were searched again from another seed, two ended lower, by 1 and 4 meV per formula unit. "], "the anatase phase's energy over the rutile one's, in meV per formula unit": {"r²SCAN+rVV10": -4.1, "PBEsol": -59.4, "LDA": -32.5, "HSE06": -93.1, "methods_agree_on_the_sign": "yes"}, "the α-PbO₂-type phase's energy over the rutile one's, in meV per formula unit": {"r²SCAN+rVV10": -20.5, "PBEsol": -15.6, "LDA": -23.6, "HSE06": 1.0, "methods_agree_on_the_sign": "too close to tell"}, "changes": {"from": "rutile TiO₂, stress-free", "the anatase phase's energy over the rutile one's, in meV per formula unit": {"r²SCAN+rVV10": 0.2, "PBEsol": 3.4, "LDA": 2.1, "HSE06": -1.8, "methods_agree_on_the_sign": "no"}, "the α-PbO₂-type phase's energy over the rutile one's, in meV per formula unit": {"r²SCAN+rVV10": 6.1, "PBEsol": 6.8, "LDA": 4.9, "HSE06": 7.2, "methods_agree_on_the_sign": "yes"}}, "each_phase_in_r²SCAN+rVV10": {"rutile": {"space_group": "Fmm2", "a_b_c_A": [4.6, 4.6, 2.96], "volume_per_formula_unit_A3": 31.32, "mean_bond_A_and_coordination": {"Ti": [1.957, 5.9], "W": [1.912, 5.0]}, "framework's_bonds": {"ideal": 96, "lost": 0, "new": 0}, "largest_shift_from_an_ideal_site_A": 0.21, "HSE06_gap_eV": 3.17}, "anatase": {"space_group": "Pm", "a_b_c_A": [3.817, 3.765, 9.522], "volume_per_formula_unit_A3": 34.21, "mean_bond_A_and_coordination": {"Ti": [1.949, 5.9], "W": [1.907, 5.1]}, "framework's_bonds": {"ideal": 96, "lost": 0, "new": 0}, "largest_shift_from_an_ideal_site_A": 0.26, "HSE06_gap_eV": 3.13}, "α-PbO₂-type": {"space_group": "C2", "a_b_c_A": [4.543, 5.523, 4.893], "volume_per_formula_unit_A3": 30.69, "mean_bond_A_and_coordination": {"Ti": [1.945, 5.6], "W": [1.911, 5.0]}, "framework's_bonds": {"ideal": 96, "lost": 0, "new": 0}, "largest_shift_from_an_ideal_site_A": 0.08, "HSE06_gap_eV": 3.31}}, "run_times": ["a search with the learned potential PET-MAD, 3 runs (48 atoms): 230 to 357 s each on 16 vCPUs (AMD EPYC, Intel Xeon).", "a search with the learned potential PET-MAD, 3 runs (48 atoms): 175 to 535 s each on 32 vCPUs (AMD EPYC, Intel Xeon).", "PBEsol relaxation in VASP, 13 runs (48 atoms): 118 to 758 s each on 32 vCPUs (AMD EPYC, Intel Xeon).", "PBEsol forces on displaced atoms in VASP, 15 runs (48 atoms): 1,374 to 2,726 s each on 32 vCPUs (AMD EPYC, Intel Xeon).", "r²SCAN+rVV10 relaxation in VASP, 4 runs (48 atoms): 513 to 2,509 s each on 32 vCPUs (AMD EPYC, Intel Xeon).", "PBEsol permittivity and Born charges by perturbation theory in VASP, 3 runs (48 atoms): 2,205 to 6,477 s each on 32 vCPUs (AMD EPYC, Intel Xeon).", "r²SCAN+rVV10 forces on displaced atoms in VASP, 14 runs (48 atoms): 785 to 1,965 s each on 32 vCPUs (AMD EPYC, Intel Xeon).", "r²SCAN+rVV10 relaxation under constant forces in VASP, 3 runs (48 atoms): 1,558 to 2,308 s each on 32 vCPUs (AMD EPYC, Intel Xeon).", "r²SCAN+rVV10 levels on a fine mesh in VASP (48 atoms): 1,650 s on 32 vCPUs (AMD EPYC).", "PBEsol relaxation under constant forces in VASP, 2 runs (48 atoms): 424 to 1,234 s each on 32 vCPUs (AMD EPYC).", "PBEsol levels on a fine mesh in VASP, 4 runs (48 atoms): 949 to 1,169 s each on 32 vCPUs (AMD EPYC).", "LDA relaxation in VASP, 3 runs (48 atoms): 341 to 913 s each on 32 vCPUs (AMD EPYC).", "LDA forces on displaced atoms in VASP, 8 runs (48 atoms): 217 to 2,216 s each on 32 vCPUs (AMD EPYC, Intel Xeon).", "LDA permittivity and Born charges by perturbation theory in VASP (48 atoms): 2,670 s on 32 vCPUs (AMD EPYC).", "LDA relaxation under constant forces in VASP (48 atoms): 1,012 s on 32 vCPUs (AMD EPYC).", "LDA levels on a fine mesh in VASP (48 atoms): 570 s on 32 vCPUs (Intel Xeon).", "HSE06 single point in VASP, 3 runs (48 atoms): 2,027 to 5,529 s each on 32 vCPUs (AMD EPYC).", "dielectric-dependent hybrid single point in VASP (48 atoms): 1,533 s on 32 vCPUs (AMD EPYC)."]}